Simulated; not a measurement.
{"formula": "La2W3O12", "space_group": "C2/c", "property": "surface energy and band edges", "of": {"face": "(1 1 -1)", "termination": "half a plane of O, with O at 0.39 Å, O at 0.86 Å, WO at 1.26 Å, half a plane of O at 2.04 Å and La at 2.32 Å beneath it as cut"}, "method": {"name": "r²SCAN on a slab, with HSE06 for the band edges that are marked so", "program": "dft", "known_error": "In our tests on ten faces, ionisation energies were on average 0.4 eV off in HSE06 and 0.8 in r²SCAN, and up to 1.1 and 1.7 too low (MgO), and seven faces' affinities 0.3 and 0.4 eV off on average, and up to 0.9 and 1.2; the surface energy is untested."}, "notes": ["The band edges are the crystal's own, and leave out the face's states in the gap.", "The cut isn't flat, but goes round some atoms.", "The cut breaks 9.7 La–O (2.51 to 2.55 Å) and 4.9 W–O (2.14 Å) bonds per nm², for the two new faces together.", "The slab is bare and stoichiometric. A learned potential (PET-OMat) chose its cut and starting positions, from which r²SCAN relaxed it, with its middle held. A reconstruction may have been missed.", "The values leave out spin–orbit coupling.", "The remaining notes are on the crystal's structure and ground state.", "In a wide-gap oxide of Ti, V, Nb, Ta, Mo or W, the gap in r²SCAN is typically 0 to 15% below the measured edge of absorption, by our tests."], "caution": "Some of these results are doubtful; see the notes after them.", "values": {"surface_energy_J_per_m2": 0.53, "ionisation_energy_eV": 8.77, "electron_affinity_eV": 4.49, "ionisation_energy_hse06_eV": 9.56, "electron_affinity_hse06_eV": 4.21, "gap_at_face_eV": 3.94, "filled_surface_states_above_valence_top_eV": 0.34, "tensile_surface_stress_averaged_over_directions_N_per_m": 0.2, "outer_atoms_move_out_from_slab_middle_A": {"O": 0.04}}, "structure": {"cell": {"a": 7.902, "b": 11.846, "c": 11.717, "beta": 109.42}, "sites": [["La", "8f", 0.1816, 0.1264, 0.096], ["W", "4e", 0, 0.8819, 0.25], ["W", "8f", 0.1543, 0.3537, 0.5464], ["O", "8f", 0.0123, 0.0404, 0.8853], ["O", "8f", 0.0685, 0.3001, 0.9617], ["O", "8f", 0.1179, 0.2126, 0.4266], ["O", "8f", 0.1373, 0.4613, 0.4413], ["O", "8f", 0.1909, 0.2043, 0.7803], ["O", "8f", 0.219, 0.4223, 0.69]], "relaxed_in": "r²SCAN", "starting_structure": "a calculated one from the Materials Project", "slab": {"atoms": 102, "thickness_A": 18.9, "surface_cell": {"a": 7.12, "b": 11.75, "gamma": 79.1}}}, "ground_state": {"method": "r²SCAN", "program": "dft", "energy_above_hull_meV_per_atom": 0, "magnetic_order": "none"}, "notes_on_the_results": {"notes": ["Relaxing moves O atoms by up to 3.1 Å, so the values are of a face that has rearranged, and may no longer end as it was cut."]}, "run_times": {"this_property": ["The learned potential PET-OMat, first guess at the structure, which DFT may not use (34 atoms): 9 s on 4 vCPUs (AMD EPYC).", "The learned potential PET-OMat, screening and relaxations of candidate slabs, 4 runs: from 4.3 min (at most 128 atoms, 1 face) to 23 min (at most 128 atoms, 12 faces) on 16 vCPUs, summing to 43 min.", "r²SCAN relaxation in a fixed cell, 6 runs (6 k-points, cell with vacuum): from 40 s (68 atoms, 7 steps) to 74 s (68 atoms, 12 steps) on 16 vCPUs (AMD EPYC), summing to 5.9 min.", "r²SCAN single point, 9 runs: from 11 s (34 atoms, 30 k-points) to 40 s (102 atoms, 6 k-points, cell with vacuum) on 16 vCPUs (AMD EPYC), summing to 3.3 min.", "r²SCAN single point, 2 runs (34 atoms, 24 k-points): 17 to 25 s each on 4 vCPUs (AMD EPYC).", "r²SCAN single point with band energies, 2 runs (102 atoms, 6 k-points, bands at 17 k-points, cell with vacuum): 86 to 96 s each on 16 vCPUs (AMD EPYC).", "r²SCAN single point with band energies (34 atoms, 12 k-points, bands at 1 k-point): 8 s on 4 vCPUs (AMD EPYC).", "HSE06 single point with band energies (34 atoms, 12 k-points, bands at 1 k-point): 33 s on 16 vCPUs (AMD EPYC).", "HSE06 single point (68 atoms, 4 k-points, cell with vacuum): 61 min on 16 vCPUs (AMD EPYC).", "HSE06 single point (68 atoms, 4 k-points, cell with vacuum): 58 min on 32 vCPUs (AMD EPYC).", "Together these used 62 vCPU-hours.", "These runs were for 4 cuts of its faces together."]}}